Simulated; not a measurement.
{"formula": "Pd8CuP2", "space_group": "C2/m", "property": "Bader charges", "method": {"name": "r²SCAN, with Bader's analysis of the density", "program": "our DFT code", "known_error": "In our tests on over 100 crystals, our DFT code's and VASP's mean charges of an element differed by 0.01 e in the median, and by about 0.3 e at most, in perchlorates, where our DFT code's match a calculation with all the electrons."}, "notes": ["A Bader charge is not an oxidation state: in a salt it's usually smaller, and in an alloy it also counts how the atoms share the space.", "Our own script averages the atoms' charges, and gives any maximum of the density on a bond between two like atoms of a non-metal or metalloid to those atoms.", "Electrons between the atoms, as in an electride, count as an atom's unless the density has a maximum there."], "structure": {"cell": {"a": 7.23, "b": 10.6, "c": 4.349, "beta": 105.17}, "sites": [["Pd", "4g", 0, 0.2429, 0], ["Pd", "4i", 0.3767, 0, 0.1855], ["Pd", "8j", 0.1957, 0.1284, 0.5905], ["Cu", "2a", 0, 0, 0], ["P", "4h", 0, 0.3219, 0.5]], "relaxed_in": "r²SCAN", "starting_structure": "a calculated one from the Alexandria database"}, "values": {"mean_charges_e": {"Pd": -0.06, "Cu": 0.23, "P": 0.13}, "mean_basin_volumes_Å3": {"Pd": 15.7, "Cu": 12.2, "P": 11.6}}, "ground_state": {"method": "r²SCAN", "program": "our DFT code", "energy_above_hull_meV_per_atom": 26, "magnetic_order": "none"}, "run_times": {"this_property": ["Our DFT code, r²SCAN single point with Bader charges (11 atoms, 588 k-points): 21 s on 16 vCPUs (AMD EPYC)."]}}